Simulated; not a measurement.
{"material": "amorphous As₂₆Se₄₁S₃₃", "nominal_atomic_percent": {"As": 26.0, "S": 33.0, "Se": 41.0}, "how_its_cells_were_made": "A learned potential (a NEP) cooled 6 melts of about 100 atoms (starting temperature 1200 K) at 0.7 K/ps, under 0.3 GPa, and another, PET-MAD, annealed them. VASP, in r²SCAN+rVV10 without spin, then relaxed each glass's atoms and volume at 0 K. The melts were cooled under a load, which was chosen to bring six trial glasses near their measured densities. So fast a quench leaves more disorder than a real glass has, and the composition may really crystallise or unmix.", "cell": "Number 6 of 6. One cell's values scatter about the glass's.", "atoms_in_the_cell": {"As": 26, "S": 33, "Se": 41}, "structure": {"method": "A learned potential's quench, last relaxed in r²SCAN+rVV10 by our DFT code.", "cubic_cell_side_angstrom": 14.116, "positions_angstrom": {"As": [[4.79, 2.08, 3.45], [11.98, 1.81, 12.94], [1.68, 0.86, 8.45], [8.78, 10.24, 11.81], [11.91, 9.83, 3.39], [8.69, 12.29, 0.45], [12.92, 3.17, 8.23], [3.51, 12.77, 7.07], [5.06, 11.85, 11.69], [2.23, 11.69, 0.04], [6.18, 1.15, 11.24], [12.79, 6.73, 9.71], [14.11, 12.83, 10.57], [8.94, 3.44, 13.3], [10.75, 13.46, 10.48], [3.18, 6.95, 12.39], [6.45, 8.97, 9.57], [7.7, 1.24, 1.54], [12.56, 10.6, 12.48], [14.1, 11.95, 4.52], [2.98, 6.99, 5.95], [5.96, 4.99, 12.41], [1.42, 2.63, 2.39], [3.89, 6.7, 9.32], [2.7, 1.2, 12.71], [3.57, 9.19, 1.57]], "S": [[1.3, 12.83, 7.65], [2.2, 9.37, 13.91], [11.15, 3.88, 13.52], [6.8, 4.21, 10.38], [1.44, 5.84, 3.28], [2.73, 0.4, 0.75], [1.86, 7.7, 9.26], [8.01, 10.57, 9.65], [10.22, 7.99, 7.23], [12.89, 12.9, 12.51], [10.36, 5.87, 2.59], [8.21, 3.44, 1.36], [13.56, 3.15, 3.46], [5.42, 6.57, 3.07], [4.91, 1.63, 13.08], [5.41, 7.23, 12.39], [8.32, 12.43, 12.3], [9.65, 2.71, 7.4], [3.67, 0.91, 7.33], [12.47, 13.37, 9.02], [5.06, 3.51, 5.23], [13.77, 6.06, 11.67], [5.53, 2.74, 9.73], [10.93, 5.42, 9.72], [7.9, 3.99, 7.12], [3.7, 5.46, 7.45], [2.86, 12.31, 12.08], [5.15, 13.55, 10.16], [9.51, 7.15, 5.52], [7.9, 1.22, 3.79], [2.65, 1.75, 4.16], [13.15, 13.91, 5.32], [12.8, 10.29, 5.42]], "Se": [[11.35, 0.32, 4.25], [9.8, 0.31, 0.76], [2.38, 8.84, 7.45], [12.92, 11.81, 2.41], [6.81, 10.93, 6.32], [4.39, 10.23, 10.04], [6.38, 8.74, 7.16], [13.7, 6.37, 2.24], [10.63, 1.72, 10.96], [3.91, 10.35, 4.78], [9.6, 0.44, 6.94], [3.44, 12.67, 4.64], [5.99, 0.07, 4.23], [0.68, 2.41, 6.92], [6.99, 9.99, 2.62], [11.44, 6.56, 4.36], [8.27, 10.54, 4.55], [0.07, 5.2, 8.45], [10.93, 7.22, 13.31], [10.48, 10.79, 0.38], [4.29, 11.5, 1.25], [4.85, 5.23, 1.44], [2.07, 9.51, 3.54], [8.81, 13.74, 8.92], [0.59, 0.57, 1.43], [12.12, 1.8, 2.49], [13.87, 2.51, 11.55], [13.32, 7.68, 13.04], [7.03, 4.53, 5.21], [2.81, 5.99, 0.5], [10.21, 7.78, 1.3], [10.95, 10.24, 10.75], [1.4, 3.25, 13.07], [11.39, 3.63, 6.34], [0.9, 5.86, 5.47], [3.21, 4.99, 10.91], [0.07, 10.43, 10.59], [13.68, 8.75, 2.04], [7.2, 7.7, 2.22], [8.23, 5.72, 12.92], [9.47, 6.95, 9.03]]}}, "density": {"method": "The volume that VASP's r²SCAN+rVV10 gave after the learned potential's quench.", "known_error": "It was about 4% under the measured density in 32 chalcogenide glasses and films.", "g_per_cm3": 3.69}, "thermal_conductivity": {"method": "Calculated by the harmonic theory of Allen and Feldman, in r²SCAN+rVV10 without spin, by our plane-wave PAW DFT code. That relaxed the cell's atoms again at its volume, to 0.003 eV/Å, and found its force constants by perturbation theory, at 300 eV and Γ. They were interpolated to 4×4×4 wavevectors, with the long-ranged forces of the Born charges. A mode's diffusivity sums its couplings to the others by the heat flux, and we gave that sum's delta function a Gaussian's standard deviation of 0.45 meV, which is four spacings of the lower half of the modes. The modes have Bose–Einstein statistics, and the structure is frozen at every temperature. Anharmonicity, the long free paths of sound waves, any electrons' heat and a film's interfaces are left out.", "known_error": "It usually reads low, and it failed its check on changes. For about 35 chalcogenide glasses and films at room temperature, it gave a median of about 0.75 of the measured value, and 0.6 to 1.15 for eight in ten. Most bulk selenides read about 0.7, as did Ge₂Sb₂Te₅, the best-measured film, while one laboratory's films and two Te-rich glasses mostly read high. It followed the changes among bulk Ge–Ga–Se glasses, but among like tellurides it did worse than assuming none. Other temperatures are unchecked, and many such glasses soften or crystallise below 600 K.", "at_300_k_w_per_m_k": 0.163, "along_x_y_and_z_at_300_k_w_per_m_k": [0.157, 0.154, 0.178], "by_temperature_w_per_m_k": {"100 K": 0.146, "150 K": 0.155, "200 K": 0.159, "250 K": 0.162, "300 K": 0.163, "400 K": 0.164, "500 K": 0.165, "600 K": 0.165}}, "dielectric_response": {"method": "Perturbation theory in r²SCAN+rVV10 by our DFT code, on one shifted k-point, with the ions' part from the harmonic modes at Γ. One soft mode can dominate that part in a cell.", "known_error": "These weren't checked against measurements, and defect levels in a quenched cell's gap can inflate them. In 99 chalcogenide cells the electronic constant was a median 6% above that of a method in VASP, and the static one 9%.", "electronic_dielectric_constant": 7.33, "static_dielectric_constant": 10.2, "mean_born_charges_e": {"As": 1.89, "S": -1.03, "Se": -0.38}}, "run_times": ["r²SCAN+rVV10 relaxation, perturbation theory with a field and Allen–Feldman sums in our DFT code (100 atoms): 828 s on 16 vCPUs (AMD EPYC)."]}